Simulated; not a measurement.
{"formula": "RbGdMnO3", "space_group": "Cmcm", "property": "relaxed structure and formation energy", "method": {"name": "r²SCAN+U (U = 1.7 eV on Mn)", "program": "dft", "known_error": "On oxides and halides with a U in our tests, it missed measured formation enthalpies by 0.03 eV per atom and volumes by 1% on average. Its competing phases and elements may have used any of our builds. Put on one zero, their energies agreed within 0.13 meV per atom in nine of ten, but about one magnetic run in fifty ended in another state."}, "notes": ["A learned potential took the relaxation's first steps, and DFT finished it. No distortion of lower symmetry was looked for, except any that an order of spins or orbitals brings, so the crystal may be unstable against one.", "The hull is built from a list of measured and predicted phases of these elements, in the same method. Most of those were relaxed by a learned potential and then loosely by DFT, which in a few left the potential's cell as it was.", "The energies of the metals with a U, and of O₂, F₂ and Cl₂, each have a shift that is fitted to measured formation enthalpies.", "A label such as O1 counts that element's sites, in the structure's order.", "The formation energy is relative to bcc Rb, ferromagnetic hcp Gd, Mn's fitted energy and O₂'s fitted energy.", "Our list of phases has no other structure of this formula, so none was compared.", "Its gap is called direct or indirect in the zone of the magnetic cell, which is twice as large as the crystal's primitive cell and folds its bands.", "In our tests on oxides, the gap in r²SCAN with a U missed measured ones by 0.5 eV on average, and was about as often too wide as too narrow.", "r²SCAN+U can choose the wrong magnetic order, or give one to a crystal that really has none."], "caution": "Some of these results are doubtful; see the notes after them.", "structure": {"cell": {"a": 3.605, "b": 13.244, "c": 9.304}, "sites": [["Rb", "4c", 0, 0.2975, 0.25], ["Gd", "4a", 0, 0, 0], ["Mn", "4c", 0, 0.5723, 0.25], ["O", "4c", 0, 0.9785, 0.25], ["O", "8f", 0, 0.3935, 0.5464]], "relaxed_in": "r²SCAN+U (U = 1.7 eV on Mn)", "before_relaxation": {"source": "a calculated one from the Open Quantum Materials Database", "space_group": "Cmcm", "cell": {"a": 3.567, "b": 12.907, "c": 9.231}, "sites": [["Rb", "4c", 0, 0.2954, 0.25], ["Gd", "4a", 0, 0, 0], ["Mn", "4c", 0, 0.5744, 0.25], ["O", "4c", 0, 0.9774, 0.25], ["O", "8f", 0, 0.3887, 0.5438]]}}, "values": {"formation_energy_eV_per_atom": -2.507, "energy_above_hull_meV_per_atom": 108, "band_gap_eV": 2.05, "gap_is_direct": false, "least_direct_gap_eV": 2.37, "density_g_per_cm3": 5.17, "volume_Å3_per_atom": 18.51, "magnetic_order": "antiferromagnetic", "kind_of_order_is_decided_in_this_method": false, "net_moment_μB_per_formula_unit": 0.0, "dimensions_of_bonding": 3, "is_polar": false, "nearest_neighbours_Å": {"Mn–O": 1.95, "Gd–O": 2.33, "Rb–O": 3.0}, "neighbours": {"Rb": "8 O (2 at 3.00, 2 at 3.04 and 4 at 3.64 Å), 3 Mn (2 at 3.49 and 1 at 3.64 Å) and 2 Rb at 3.61 Å [1 more O at 4.22 Å]", "Gd": "6 O (4 at 2.33 and 2 at 2.34 Å) [GdO₆ octahedron, angles 79 to 101°]", "Mn": "4 O (2 at 1.95 and 2 at 2.19 Å, the nearest two 153° apart) [MnO₄, with angles of 98, 111 and 153°]", "O1": "2 Mn at 2.19 Å, 2 Gd at 2.34 Å and 2 Rb at 3.00 Å", "O2": "1 Mn at 1.95 Å, 2 Gd at 2.33 Å and 3 Rb (1 at 3.04 and 2 at 3.64 Å)"}, "shortest_distances_of_other_pairs_Å": {"Gd–Mn": 3.09, "Gd–Gd": 3.61, "Mn–Mn": 3.61, "Rb–Gd": 3.98}, "lowest_mixture_of_other_formulas": [{"formula": "RbGdO2", "space_group": "R-3m", "share_of_atoms": 0.667, "formation_energy_eV_per_atom": -2.937, "structure_is_from": "the Materials Project"}, {"formula": "MnO", "space_group": "Fm-3m", "share_of_atoms": 0.333, "formation_energy_eV_per_atom": -1.97, "structure_is_from": "the Materials Project"}], "energy_above_that_mixture_meV_per_atom": 108}, "notes_on_the_results": {"notes": ["Through its 6 O, Gd shares edges with 2 Gd and 4 Mn, and corners with 2 Gd (Gd–O–Gd 166°). Through its 4 O, Mn shares edges with 4 Gd, and corners with 2 Mn (Mn–O–Mn 111°). That count leaves out Rb.", "The relaxed crystal is itself among the listed phases, one from OQMD.", "The magnetic order is undecided, since the lowest states are too close to rank with confidence.", "The gap depends on the order: in r²SCAN+U and on the same k-points, another state, with a net moment of 2.0 μB per formula unit, has a gap that is 0.15 eV narrower.", "Occupations of the d shells' natural orbitals, out of 1 for each spin, with U = 1.7 eV on Mn: Mn, majority 0.99 × 3, 0.98, 0.93 and minority 0.15, 0.08, 0.07, 0.06, 0.03."]}, "run_times": {"relaxation_and_ground_state": ["The learned potential PET-OMat, first guess at the structure, which DFT may not use (12 atoms): 10 s on 4 vCPUs (AMD EPYC).", "r²SCAN+U single point, 12 runs (spin-polarised): from 10 s (12 atoms, 48 k-points, light settings) to 54 s (12 atoms, 160 k-points) on 4 vCPUs (Intel Xeon), summing to 4.2 min.", "r²SCAN+U single point, 4 runs (24 atoms, spin-polarised): from 7 s (24 k-points, light settings) to 13 s (80 k-points) on 16 vCPUs, summing to 37 s.", "r²SCAN+U relaxation, 3 runs (spin-polarised): from 9 s (12 atoms, 40 k-points, 5 steps) to 13 s (24 atoms, 20 k-points, 6 steps) on 16 vCPUs (Intel Xeon), summing to 33 s.", "r²SCAN+U single point with band energies, 2 runs (24 atoms, 80 k-points, spin-polarised): 37 s (bands at 15 k-points) and 41 s (bands at 67 k-points) on 16 vCPUs (Intel Xeon).", "Together these used 57 vCPU-minutes."]}}